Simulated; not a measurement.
{"formula": "YMgPtAu", "space_group": "F-43m", "property": "Bader charges", "method": {"name": "r²SCAN, with Bader's analysis of the density", "program": "our DFT code", "known_error": "In our tests on over 100 crystals, our DFT code's and VASP's mean charges of an element differed by 0.01 e in the median, and by about 0.3 e at most, in perchlorates, where our DFT code's match a calculation with all the electrons."}, "notes": ["A Bader charge is not an oxidation state: in a salt it's usually smaller, and in an alloy it also counts how the atoms share the space.", "Our own script averages the atoms' charges, and gives any maximum of the density on a bond between two like atoms of a non-metal or metalloid to those atoms.", "Electrons between the atoms, as in an electride, count as an atom's unless the density has a maximum there.", "The values leave out spin–orbit coupling."], "values": {"mean_charges_e": {"Y": 1.78, "Mg": 1.58, "Pt": -1.87, "Au": -1.49}, "mean_basin_volumes_Å3": {"Y": 13.9, "Mg": 6.2, "Pt": 30.0, "Au": 28.3}}, "structure": {"cell": {"a": 6.794}, "sites": [["Y", "4a", 0, 0, 0], ["Mg", "4b", 0.5, 0.5, 0.5], ["Pt", "4c", 0.25, 0.25, 0.25], ["Au", "4d", 0.75, 0.75, 0.75]], "relaxed_in": "r²SCAN", "starting_structure": "a calculated one from the Alexandria database"}, "ground_state": {"method": "r²SCAN", "program": "our DFT code", "energy_above_hull_meV_per_atom": 56, "magnetic_order": "none"}, "run_times": {"this_property": ["Our DFT code, r²SCAN single point with Bader charges (4 atoms, 14×14×14 k-mesh): 11 s on 4 vCPUs (AMD EPYC)."]}}